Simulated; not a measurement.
{"formula": "Li2HfO3", "space_group": "C2/c", "property": "phonon spectrum", "method": {"name": "harmonic phonons by finite displacements in r²SCAN", "program": "Our DFT code for the forces and phonopy 4.13 for the dynamical matrices, with our own scripts for the force constants, their interpolation and the sums", "known_error": "In our tests of r²SCAN, 11 of 136 crystals with a measured structure had an imaginary mode, and in 7 crystals whose lowest mode was at 20i to 73i cm⁻¹, VASP's lay within 9 cm⁻¹ of it. Those tests had phonopy's usual interpolation, and not this one, which hasn't been tested against measurement. It's least sure for the softest sound waves, which it can make too stiff or too soft, above all in layers, chains or molecules."}, "notes": ["The force constants are from frozen waves at 6 distinct wavevectors, on a superlattice that is at least 10 Å across.", "The LO–TO splitting is from Born charges and ε∞ found by perturbation theory in our DFT code with r²SCAN.", "The optical frequencies at Γ are without the shift of the longitudinal modes.", "The zone's boundary is listed only where a wave doubles the cell.", "A negative frequency is an imaginary one.", "Wavevectors q are in the reciprocal axes of the conventional cell. After ≡ comes the shortest equivalent one.", "The values leave out spin–orbit coupling.", "The remaining notes are on the crystal's structure and ground state.", "The gap in r²SCAN is typically 20 to 30% too narrow, by our tests."], "caution": "Some of these results are doubtful; see the notes after them.", "structure": {"cell": {"a": 5.363, "b": 8.967, "c": 5.359, "beta": 112.29}, "sites": [["Li", "4e", 0, 0.2407, 0.25], ["Li", "4e", 0, 0.9249, 0.25], ["Hf", "4e", 0, 0.5913, 0.25], ["O", "4c", 0.25, 0.25, 0], ["O", "8f", 0.2298, 0.4243, 0.5135]], "relaxed_in": "r²SCAN", "starting_structure": "a calculated one from the Materials Cloud three-dimensional crystals database, as copied in the data set Massive Atomic Diversity"}, "values": {"has_imaginary_modes": true, "most_imaginary_frequency_cm-1": -39, "most_imaginary_at": "q = (1/2, 1/2, 1/2)", "highest_frequency_cm-1": 813, "optical_frequencies_at_gamma_cm-1": [85, 91, 176, 179, 181, 206, 208, 232, 240, 262, 274, 276, 278, 308, 338, 340, 344, 377, 386, 411, 414, 431, 433, 470, 483, 487, 490, 494, 517, 563, 587, 605, 755], "highest_longitudinal_frequency_at_gamma_cm-1": 813, "frequencies_at_zone_boundary_cm-1": {"q = (1/2, 1/2, 1/2)": [-39, 93, 93, 134, 143, 158, 174, 185, 191, 202, 234, 237, 270, 271, 288, 312, 325, 326, 330, 355, 363, 376, 411, 422, 433, 446, 456, 459, 487, 505, 550, 553, 576, 610, 672, 774], "q = (1, 0, 0) ≡ (0, 1, 0)": [35, 74, 105, 119, 151, 159, 165, 188, 196, 227, 229, 238, 250, 266, 283, 293, 323, 346, 354, 356, 359, 394, 395, 416, 431, 436, 466, 474, 487, 528, 529, 550, 578, 605, 672, 808], "q = (0, 0, 1/2)": [49, 49, 126, 126, 162, 162, 176, 176, 226, 226, 251, 251, 267, 267, 300, 300, 339, 339, 347, 347, 394, 394, 412, 412, 421, 421, 465, 465, 487, 487, 541, 541, 584, 584, 759, 759], "q = (1/2, 1/2, 0)": [71, 79, 85, 122, 150, 178, 179, 195, 222, 222, 246, 251, 278, 293, 299, 304, 310, 316, 342, 355, 374, 385, 410, 412, 433, 442, 452, 471, 475, 485, 530, 558, 564, 580, 729, 770], "q = (1, 0, 1/2) ≡ (0, 1, 1/2)": [86, 86, 99, 99, 163, 163, 195, 195, 221, 221, 260, 260, 270, 270, 294, 294, 334, 334, 342, 342, 381, 381, 389, 389, 435, 435, 470, 470, 491, 491, 524, 524, 574, 574, 744, 744]}, "dispersion_cm-1": {"(ζ, 0, 0)": {"ζ = 0": [0, 0, 0, 85, 119, 176, 179, 181, 208, 213, 232, 242, 274, 276, 278, 308, 313, 340, 344, 358, 377, 386, 414, 427, 433, 470, 482, 487, 490, 494, 517, 533, 563, 587, 755, 757], "ζ = 1/2*": [67, 90, 91, 130, 130, 167, 181, 197, 223, 230, 248, 254, 265, 276, 299, 301, 321, 336, 340, 359, 370, 400, 402, 409, 431, 446, 447, 465, 477, 491, 532, 547, 574, 582, 731, 763], "ζ = 1": [35, 74, 105, 119, 151, 159, 165, 188, 196, 227, 229, 238, 250, 266, 283, 293, 323, 346, 354, 356, 359, 394, 395, 416, 431, 436, 466, 474, 487, 528, 529, 550, 578, 605, 672, 808]}, "(0, ζ, 0)": {"ζ = 0": [0, 0, 0, 85, 91, 176, 179, 181, 206, 208, 240, 244, 262, 276, 278, 303, 338, 340, 342, 377, 386, 411, 411, 414, 431, 436, 470, 483, 487, 494, 503, 563, 587, 605, 680, 813], "ζ = 1/2*": [32, 60, 90, 101, 106, 176, 181, 187, 202, 214, 243, 245, 249, 261, 286, 302, 328, 342, 345, 346, 382, 399, 408, 414, 434, 445, 461, 476, 487, 509, 522, 555, 581, 605, 676, 811], "ζ = 1": [35, 74, 105, 119, 151, 159, 165, 188, 196, 227, 229, 238, 250, 266, 283, 293, 323, 346, 354, 356, 359, 394, 395, 416, 431, 436, 466, 474, 487, 528, 529, 550, 578, 605, 672, 808]}, "(0, 0, ζ)": {"ζ = 0": [0, 0, 0, 85, 97, 176, 179, 181, 208, 218, 232, 253, 274, 276, 278, 308, 337, 340, 344, 377, 381, 386, 414, 431, 433, 449, 470, 487, 490, 494, 517, 555, 563, 587, 755, 760], "ζ = 1/4*": [38, 40, 100, 102, 129, 164, 180, 193, 205, 221, 233, 260, 270, 276, 278, 313, 339, 341, 352, 360, 377, 391, 417, 425, 430, 443, 445, 482, 488, 492, 529, 549, 571, 589, 756, 761], "ζ = 1/2": [49, 49, 126, 126, 162, 162, 176, 176, 226, 226, 251, 251, 267, 267, 300, 300, 339, 339, 347, 347, 394, 394, 412, 412, 421, 421, 465, 465, 487, 487, 541, 541, 584, 584, 759, 759]}}, "density_of_states": {"bin_width_cm-1": 50, "percent_of_modes": [2, 5, 6, 10, 9, 11, 11, 8, 11, 9, 5, 7, 1, 1, 2, 3, 0], "percent_imaginary": 0.2}, "mean_frequency_cm-1": null, "zero_point_energy_meV_per_atom": null, "vibrational_entropy_J_per_K_mol_atoms": null, "isochoric_heat_capacity_J_per_K_mol_atoms": null}, "ground_state": {"method": "r²SCAN", "program": "our DFT code", "energy_above_hull_meV_per_atom": 0, "magnetic_order": "none"}, "notes_on_the_results": {"notes": ["For the interpolation, each force constant, apart from the dipoles' part, which is summed by Ewald's method, is shared among its pair's periodic images, with weights that fall as the seventh power of their distance, and the shares are then adjusted to meet Born and Huang's conditions of rotational invariance and zero stress. That leaves the modes at the superlattice's own wavevectors as they were calculated.", "There are imaginary modes at 1 of the 6 wavevectors that were calculated. The lowest calculated mode is 39i cm⁻¹ at q = (1/2, 1/2, 1/2). It has 46% of its kinetic energy on Hf, 35% on Li and 19% on O. Li moves furthest. So the crystal would distort at 0 K, unless zero-point motion prevents it. Heat can make such a structure stable, which harmonic phonons can't show.", "The sums over the modes don't count as values, since they need every mode to be real. With every imaginary mode, which is 0.2% of all, taken as a real one of the same size, the sums over the zone give a mean frequency of 348 cm⁻¹, a zero-point energy of 64.7 meV per atom, and at 298 K an entropy of 19.3 and a heat capacity of 19.4 J/(K·mol of atoms). The lowest gap in the spectrum runs from 610 to 663 cm⁻¹.", "The dispersion's lines are in the reciprocal axes of the conventional cell, and run from Γ up to the wave that doubles the primitive cell. A point with * is interpolated, which is least sure for the lowest branches, and can make a real mode imaginary, or an imaginary one real. At ζ = 0 the longitudinal modes have their shift for that direction."]}, "run_times": {"this_property": ["Our DFT code, r²SCAN single point, 25 runs (12 atoms, 128 k-points): 17 to 23 s each on 4 vCPUs (AMD EPYC), summing to 8.2 min.", "Our DFT code, r²SCAN single point, 69 runs (24 atoms, 64 k-points): 10 to 17 s each on 16 vCPUs (AMD EPYC), summing to 15 min.", "Our DFT code, r²SCAN DFPT permittivity and Born charges with their ground state (12 atoms, 84 k-points, further k-points of its own for the field's response): 10 s on 16 vCPUs (AMD EPYC).", "phonopy, phonon spectrum and thermal properties from given force constants (12 atoms): 13 s on 4 vCPUs (Intel Xeon).", "phonopy, phonon spectrum and thermal properties from given force constants (12 atoms): 26 s on 1 vCPU (Intel Xeon).", "phonopy, phonon density of states from given force constants (12 atoms): 10 s on 1 vCPU (Intel Xeon).", "phonopy, phonon dispersion from given force constants (12 atoms): 1 s on 1 vCPU (Intel Xeon).", "Together these used 4.7 vCPU-hours."]}}